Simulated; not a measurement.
{"formula": "Rb2La2PuO6", "space_group": "C2/m", "property": "refractive index and optical absorption", "method": {"name": "r²SCAN by independent particles, moved to HSE06's gap, without excitons, local fields, phonons or spin–orbit coupling", "program": "dft", "known_error": "We have no test on magnets, and in our tests on 54 other crystals with direct gaps over 1.2 eV, it missed the refractive index measured below the gap by 3% on average."}, "notes": ["Spin–orbit coupling, which is left out, splits a partly filled f shell, and may change the gap and this spectrum markedly.", "The onsets share the error of HSE06's gap. We have no test on such magnets, and in our tests on four magnetic dioxides of actinides HSE06 missed the measured gap by 0.3 eV on average.", "Coordinates of k are in the reciprocal axes of the conventional cell.", "The remaining notes are on the crystal's structure and ground state.", "A partly filled 5f shell has several states in r²SCAN, and a calculation can end in one that is up to 0.1 eV per atom above the lowest, with another gap and another ranking of the magnetic orders.", "r²SCAN puts the filled 5f levels of plutonium too high and the empty ones too low, so the real gap may be much wider than r²SCAN's, as it was by 1.5 to 2 eV in our tests of three dioxides.", "With spin–orbit coupling a gap in r²SCAN is usually too narrow, so it needn't be nearer the real one than the gap without.", "r²SCAN can choose the wrong magnetic order, or give one to a crystal that really has none."], "caution": "Some of these results are doubtful; see the notes after them.", "structure": {"cell": {"a": 6.363, "b": 10.934, "c": 6.907, "beta": 107.05}, "sites": [["Rb", "4g", 0, 0.1664, 0], ["La", "4h", 0, 0.3339, 0.5], ["Pu", "2c", 0, 0, 0.5], ["O", "4i", 0.2444, 0, 0.3317], ["O", "8j", 0.2061, 0.1619, 0.6666]], "relaxed_in": "r²SCAN", "starting_structure": "a calculated one from the Alexandria database"}, "values": {"refractive_index_at_long_wavelengths": 1.79, "electronic_permittivity": 3.21, "refractive_index_at_589_nm": 1.82, "refractive_index_at_589_nm_by_polarisation": {"nearly perpendicular to the ab plane": 1.72, "along b": 1.87, "at 6° from a": 1.87}, "birefringence_at_long_wavelengths": 0.134, "birefringence_at_589_nm": 0.146, "abbe_number": 38, "onset_of_direct_absorption_at_1_per_μm_eV": 4.92, "onset_above_band_gap_eV": 1.66, "onset_of_direct_absorption_at_10_per_μm_eV": 5.51, "direct_absorption_at_589_nm_per_μm": 0, "efficiency_of_an_ideal_solar_cell_0.5_μm_thick_by_direct_absorption_percent": 0.7}, "ground_state": {"method": "r²SCAN", "program": "dft", "energy_above_hull_meV_per_atom": 47, "magnetic_order": "ferromagnetic", "kind_of_order_is_decided_in_this_method": false}, "notes_on_the_results": {"notes": ["Every transition is moved up by 1.91 eV, which makes the least direct gap 3.26 eV, as in HSE06. That is also its band gap, to within 0.02 eV.", "The transition across r²SCAN's least direct gap, at the zone-boundary point k = (0, 1, 0), is forbidden or nearly so: its Kane energy 2|p|²/m is under 0.01 eV. No transition at that point up to 3.0 eV higher has a mean Kane energy of 1 eV.", "Direct absorption that is under 1 per μm, but can still matter in a thick piece, begins at the least direct gap of 3.26 eV.", "Some polarisation reaches 1 per μm at 3.48 eV, but from 4.15 to 4.66 eV none does, and only at 5.23 eV do they all. The first polarisation lies along b and the last at 39° from c, 90° apart. In between, the strongest absorption falls back to 0.01 per μm, at 4.43 eV.", "Up to 10 eV, the mean ε₂, smoothed by 0.1 eV, has peaks of 1.2 at 5.9 eV, 2.9 at 7.2 eV and 3.4 at 8.2 eV.", "The shift exceeds the gap that it corrects, so the strength of the absorption near the edge is uncertain. Where that absorption is strong, the index is uncertain too, even at long wavelengths. In a magnet one shift for all transitions is crude, and those within an ion's own shell, which colour many such crystals, are missing. With Pu, spin–orbit coupling could lower the edge by anything from almost nothing to about 1.2 eV, and no value from this spectrum is corrected for that. If p, d or f levels of Pu form a band edge, spin–orbit coupling mixes them, which can brighten a weak or forbidden transition, though not one that parity forbids, and can shrink the spread between polarisations. r²SCAN misplaces the f levels of La and Pu, so the transitions from or to them are unreliable.", "A weaker band lies below the main absorption, and the onset at 1 per μm may be either's.", "The remaining notes are on the crystal's structure and ground state.", "The ground state's moments on plutonium are the spins alone, without the orbital moments that spin–orbit coupling brings. The real moments on plutonium, and their order, may be quite different, or they may vanish.", "The magnetic order is undecided, since the lowest states are too close to rank with confidence."]}, "run_times": {"this_property": ["HSE06 single point with band energies, 2 runs (11 atoms, 30 k-points, bands at 5 k-points, spin-polarised): 4.9 to 6.0 min each on 16 vCPUs (Intel Xeon).", "PBEsol+U single point, 2 runs (11 atoms, 18 k-points, spin-polarised): 12 to 16 s each on 4 vCPUs (Intel Xeon).", "PBEsol+U search for the lowest filling of the orbitals (11 atoms, 18 k-points, spin-polarised, light settings): 36 s on 4 vCPUs (Intel Xeon).", "r²SCAN single point with independent-particle optics, 2 runs (11 atoms, 192 k-points, spin-polarised): 1.9 min (1 k-point for the optics, 53 empty bands) and 10 min (81 empty bands, k·p interpolation between the k-points) on 16 vCPUs (Intel Xeon).", "Together these used 6.2 vCPU-hours."]}}